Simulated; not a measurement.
{"formula": "Rb3H2(BH4)", "space_group": "Cmc2_1", "property": "electric field gradients and quadrupole couplings", "method": {"name": "r²SCAN", "program": "dft", "known_error": "In our tests on 74 crystals, 83 quadrupole couplings of various elements lay typically 10% from the measured ones, and within 25% four times in five, though small ones can be far off."}, "notes": ["The gradients are for atoms at rest. Vzz is the tensor's principal value of largest size. A coupling is the size of eQVzz/h, for the isotope's tabulated quadrupole moment Q (Stone, IAEA, INDC(NDS)-0833, 2021). A site's number counts its element's sites in the structure's order.", "Our tests had no ²H.", "The remaining notes are on the crystal's structure and ground state.", "The gap in r²SCAN is typically 20 to 30% too narrow, by our tests."], "caution": "Some of these results are doubtful; see the notes after them.", "structure": {"cell": {"a": 12.436, "b": 8.317, "c": 7.564}, "sites": [["Rb", "4a", 0, 0.0211, 0], ["Rb", "8b", 0.1844, 0.413, 0.4262], ["B", "4a", 0, 0.335, 0.7619], ["H", "4a", 0, 0.3615, 0.9207], ["H", "4a", 0, 0.4628, 0.6814], ["H", "8b", 0.0807, 0.2571, 0.7251], ["H", "8b", 0.1675, 0.1152, 0.2421]], "relaxed_in": "r²SCAN", "starting_structure": "a calculated one from the Alexandria database"}, "values": {"sites": {"Rb1": {"Vzz_1e21_V_per_m2": 2.12, "asymmetry": 0.17, "isotope": "87Rb", "quadrupole_coupling_size_MHz": 6.85, "highest_NQR_line_MHz": 3.44}, "Rb2": {"Vzz_1e21_V_per_m2": -1.99, "asymmetry": 0.4, "isotope": "87Rb", "quadrupole_coupling_size_MHz": 6.44, "highest_NQR_line_MHz": 3.3}, "B": {"Vzz_1e21_V_per_m2": -0.075, "asymmetry": 0.33, "Vzz_axis": "along c (towards a neighbouring H)", "isotope": "11B", "quadrupole_coupling_size_MHz": 0.074, "highest_NQR_line_MHz": 0.038}, "H1": {"Vzz_1e21_V_per_m2": 1.78, "asymmetry": 0.02, "isotope": "2H", "quadrupole_coupling_size_MHz": 0.123, "highest_NQR_line_MHz": 0.093}, "H2": {"Vzz_1e21_V_per_m2": 1.76, "asymmetry": 0.02, "isotope": "2H", "quadrupole_coupling_size_MHz": 0.122, "highest_NQR_line_MHz": 0.092}, "H3": {"Vzz_1e21_V_per_m2": 1.77, "asymmetry": 0.03, "isotope": "2H", "quadrupole_coupling_size_MHz": 0.122, "highest_NQR_line_MHz": 0.093}, "H4": {"Vzz_1e21_V_per_m2": 0.031, "asymmetry": 0.87, "isotope": "2H", "quadrupole_coupling_size_MHz": 0.0022, "highest_NQR_line_MHz": 0.0021}}}, "ground_state": {"method": "r²SCAN", "program": "dft", "energy_above_hull_meV_per_atom": 26, "magnetic_order": "none"}, "notes_on_the_results": {"notes": ["By Löwdin's projections, B's p orbital along the axis of Vzz holds 0.98 electrons, and the two across it 0.97 each on average. These counts move charge from anions to cations, so they compare only between sites with like neighbours, and to about 0.03 electron. In our tests an imbalance of under 0.2 electron followed the gradient poorly.", "Where the asymmetry is near 1, Vzz's sign and axis say little."]}, "run_times": {"this_property": ["r²SCAN single point with electric field gradients (20 atoms, 5×5×5 k-mesh): 4 s on 16 vCPUs (AMD EPYC).", "r²SCAN single point (20 atoms, 5×5×5 k-mesh): 11 s on 16 vCPUs (Intel Xeon).", "Together these used 4.0 vCPU-minutes."]}}